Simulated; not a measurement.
{"series": "adsorption of a growth species, as the face changes (reaction: As₄(g) → As₄*; crystal: AlAs; cover: none)", "what_changes": "the face", "about": "These values are gathered from the members' own records, and the series may have further members that aren't given here. A pair of members is compared in the methods that have both. The methods disagree on it if two put it in opposite orders, each by more than any stated margin, and it's otherwise too close to tell if one is within that margin. Signs are counted likewise. A percentage is null where the mean size is within the margin. Agreement between methods doesn't show that they're right.", "quantities": [{"quantity": "the adsorption energy, in eV", "methods_and_checks": ["Plane-wave PAW DFT on slabs in VASP 6.6.1, with no zero-point terms. A learned potential proposed the structures, r²SCAN+rVV10 converged them, and any other method is a single point on those. This sort of step hasn't been checked against measurements. Where 17 of our saddles' energies from the gas were set against experiments, mostly for small molecules on silicon and metals, r²SCAN+rVV10 was off by 0.38 eV on average (70% of their mean size), and too low in 16. On the same structures the error was 0.30 eV (55%) in rev-vdW-DF2, 0.28 eV (51%) in RPBE. These checks, and any counts of repeated searches, are from calculations in our DFT code, another code. On our DFT code's structures for 81 cases, VASP's barriers and energies differed from that code's by a mean 0.016 eV in r²SCAN+rVV10 (1.4% of their mean size), by 0.009 eV or less in HSE06-D3(BJ) and RPBE (under 1%), and by 0.031 eV in rev-vdW-DF2 (3%). In the 38 quickest of 64 cases that were repeated whole, r²SCAN+rVV10's values differed by a median 0.013 eV (1%). But three of those searches ended with another path or site, and had values up to fourfold, or 1.5 eV, apart. RPBE has no dispersion term, so can put a state that dispersion binds, as it does a large adsorbed molecule, far too high. The methods' agreement is therefore also counted without it."], "members": [{"member": "(001)-c(4×4)β", "r²SCAN+rVV10": -0.58, "HSE06-D3(BJ)": -0.95, "rev-vdW-DF2": -0.53, "RPBE": 0.25}, {"member": "(110)", "r²SCAN+rVV10": -0.86, "HSE06-D3(BJ)": -1.29, "rev-vdW-DF2": -0.81, "RPBE": 0.07}], "agreement": {"margin": 0.03, "all methods but RPBE": {"on_each_member's_sign": {"agree": 2, "disagree": 0}, "on_each_pair's_order": {"agree": 1, "disagree": 0}}, "all methods": {"on_each_member's_sign": {"agree": 0, "disagree": 2}, "on_each_pair's_order": {"agree": 1, "disagree": 0}}, "HSE06-D3(BJ) against r²SCAN+rVV10": {"on_each_member's_sign": {"agree": 2, "disagree": 0}, "on_each_pair's_order": {"agree": 1, "disagree": 0}, "mean_difference": -0.4, "mean_absolute_difference_as_percent_of_the_mean_size": 55.6, "mean_absolute_difference_in_changes_between_members_as_percent_of_their_mean_size": 21.4}, "rev-vdW-DF2 against r²SCAN+rVV10": {"on_each_member's_sign": {"agree": 2, "disagree": 0}, "on_each_pair's_order": {"agree": 1, "disagree": 0}, "mean_difference": 0.05, "mean_absolute_difference_as_percent_of_the_mean_size": 6.9, "mean_absolute_difference_in_changes_between_members_as_percent_of_their_mean_size": 0.0}, "RPBE against r²SCAN+rVV10": {"on_each_member's_sign": {"agree": 0, "disagree": 2}, "on_each_pair's_order": {"agree": 1, "disagree": 0}, "mean_difference": 0.88, "mean_absolute_difference_as_percent_of_the_mean_size": 122.2, "mean_absolute_difference_in_changes_between_members_as_percent_of_their_mean_size": 35.7}}}]}